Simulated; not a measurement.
{"formula": "LaZn11Ga", "space_group": "C2/m", "property": "relaxed structure and formation energy", "method": {"name": "r²SCAN", "program": "dft", "known_error": "On alloys and other crystals with few anions or none in our tests, it missed measured formation enthalpies by 0.05 eV per atom and volumes by 1.5% on average. Its competing phases and elements may have used any of our builds. Put on one zero, their energies agreed within 0.13 meV per atom in nine of ten, but about one magnetic run in fifty ended in another state."}, "notes": ["A learned potential took the relaxation's first steps, and DFT finished it. No distortion of lower symmetry was looked for, except any that an order of spins or orbitals brings, so the crystal may be unstable against one.", "The hull is built from a list of measured and predicted phases of these elements, in the same method. Most of those were relaxed by a learned potential and then loosely by DFT, which in a few left the potential's cell as it was.", "The states at the Fermi level are averaged over about 0.1 eV.", "A label such as Zn1 counts that element's sites, in the structure's order.", "The formation energy is relative to double hcp La, hcp Zn and α-Ga.", "Our list of phases has no other structure of this formula, so none was compared."], "structure": {"cell": {"a": 5.228, "b": 12.605, "c": 6.795, "beta": 112.53}, "sites": [["La", "2a", 0, 0, 0], ["Zn", "2d", 0, 0.5, 0.5], ["Zn", "4e", 0.25, 0.25, 0], ["Zn", "8j", 0.1091, 0.3867, 0.223], ["Zn", "8j", 0.1913, 0.1801, 0.3563], ["Ga", "2c", 0, 0, 0.5]], "relaxed_in": "r²SCAN", "before_relaxation": {"source": "a calculated one from the Alexandria database", "space_group": "C2/m", "cell": {"a": 5.299, "b": 12.781, "c": 6.886, "beta": 112.61}, "sites": [["La", "2a", 0, 0, 0], ["Zn", "2d", 0, 0.5, 0.5], ["Zn", "4e", 0.25, 0.25, 0], ["Zn", "8j", 0.1064, 0.3882, 0.2201], ["Zn", "8j", 0.1885, 0.1798, 0.3554], ["Ga", "2c", 0, 0, 0.5]]}}, "values": {"formation_energy_eV_per_atom": -0.204, "energy_above_hull_meV_per_atom": 57, "cohesive_energy_eV_per_atom": 1.97, "band_gap_eV": 0.0, "states_at_fermi_level_per_eV_per_atom": 0.23, "unenhanced_sommerfeld_coefficient_mJ_per_K2_per_mol_of_atoms": 0.54, "density_g_per_cm3": 7.45, "volume_Å3_per_atom": 15.91, "magnetic_order": "none", "dimensions_of_bonding": 3, "is_polar": false, "nearest_neighbours_Å": {"Zn–Zn": 2.52, "Zn–Ga": 2.61, "La–Zn": 3.19}, "neighbours": {"La": "18 Zn at 3.19 to 3.41 Å and 2 Ga at 3.40 Å", "Zn1": "8 Zn (4 at 2.59 and 4 at 2.74 Å), 2 Ga at 2.61 Å and 2 La at 3.40 Å [icosahedron]", "Zn2": "10 Zn at 2.57 to 2.77 Å and 2 La at 3.41 Å [icosahedron]", "Zn3": "9 Zn at 2.57 to 2.95 Å, 1 Ga at 2.61 Å and 2 La at 3.28 and 3.30 Å [distorted icosahedron]", "Zn4": "11 Zn at 2.52 to 3.15 Å, 1 Ga at 2.80 Å and 1 La at 3.19 Å", "Ga": "10 Zn (6 at 2.61 and 4 at 2.80 Å) and 2 La at 3.40 Å [icosahedron]"}, "lowest_mixture_of_other_formulas": [{"formula": "LaZn13", "space_group": "Fm-3c", "share_of_atoms": 0.897, "formation_energy_eV_per_atom": -0.249, "structure_is_from": "the Materials Project"}, {"formula": "LaZnGa6", "space_group": "P4/mmm", "share_of_atoms": 0.103, "formation_energy_eV_per_atom": -0.372, "structure_is_from": "Alexandria"}], "energy_above_that_mixture_meV_per_atom": 57}, "notes_on_the_results": {"notes": ["The relaxed crystal is itself among the listed phases, one from Alexandria.", "No lower state came from starting with parallel spins."]}, "run_times": {"relaxation_and_ground_state": ["The learned potential PET-MAD, first guess at the structure, which DFT may not use (13 atoms): 13 s on 4 vCPUs (AMD EPYC).", "r²SCAN single point, 2 runs (13 atoms): 12 s (192 k-points, light settings) and 14 s (48 k-points, spin-polarised) on 4 vCPUs (AMD EPYC).", "r²SCAN single point, 3 runs (13 atoms): from 12 s to 13 s (both of those: 192 k-points, spin-polarised, light settings) on 16 vCPUs (AMD EPYC), summing to 38 s.", "r²SCAN relaxation, 2 runs (13 atoms, 5 steps): 18 s (240 k-points) and 33 s (450 k-points) on 16 vCPUs (AMD EPYC).", "r²SCAN single point with band energies (13 atoms, 240 k-points, bands at 338 k-points): 16 s on 16 vCPUs (AMD EPYC).", "Together these used 31 vCPU-minutes."]}}